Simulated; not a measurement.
{"formula": "LiYbW2O8", "space_group": "P2/c", "property": "magnetic ground state among collinear orders", "method": {"name": "r²SCAN", "program": "dft", "known_error": "On compounds of Ce, Yb and the actinides in our tests, it told rightly whether a magnet has a net moment or is an antiferromagnet in 29 of 41, and gave moments to 30 of 43 that have no magnetic order. Its competing phases and elements may have used any of our builds. Put on one zero, their energies agreed within 0.13 meV per atom in nine of ten, but about one magnetic run in fifty ended in another state."}, "notes": ["The moments are spins alone, and a site's is that within a sphere whose radius is about 0.4 of its atom's shortest bond.", "The values with spin–orbit coupling rest on a further run, with no atom moved and the spins started along c. All the others leave it out.", "r²SCAN binds trivalent Yb too weakly, by about 0.6 eV for each Yb atom beyond its usual error, and divalent YbCl₂ by 0.4, in our tests against measurement. It also puts Yb's filled 4f levels too high, which narrows the gap of a compound of divalent Yb or closes it.", "Beside the open 4f shell of trivalent Ce, Eu or Yb, the gap in r²SCAN usually opens at the 4f levels, and was 4 to 8 times too narrow in our tests on five oxides.", "With spin–orbit coupling a gap in r²SCAN is usually too narrow, so it needn't be nearer the real one than the gap without."], "caution": "Some of these results are doubtful; see the notes after them.", "values": {"magnetic_order": "antiferromagnetic", "kind_of_order_is_decided_in_this_method": false, "net_moment_μB_per_formula_unit": 0.0, "site_moments_μB": {"Yb": [0.94, -0.94]}, "with_spin_orbit": {"sizes_of_spin_moments_μB": {"Yb": 0.86}}, "without_it_on_the_same_k_points": {"sizes_of_spin_moments_μB": {"Yb": 0.94}}, "list_of_orders": [{"order": "spins opposed in none of the Yb–Yb pairs at 4.97 Å and 1/4 at 5.84 Å", "energy_meV_per_magnetic_atom": -8.9}, {"order": "spins opposed in all of the Yb–Yb pairs at 4.97 Å and 1/4 at 5.84 Å", "energy_meV_per_magnetic_atom": -8.9}, {"order": "spins opposed in none of the Yb–Yb pairs at 4.97 Å and 3/4 at 5.84 Å", "energy_meV_per_magnetic_atom": -8.8}, {"order": "spins opposed in all of the Yb–Yb pairs at 4.97 Å and 3/4 at 5.84 Å", "energy_meV_per_magnetic_atom": -8.8}, {"order": "parallel spins", "energy_meV_per_magnetic_atom": 0}, {"order": "the ground state's order (spins opposed in none of the Yb–Yb pairs at 4.97 Å and half at 5.84 Å)", "energy_meV_per_magnetic_atom": 0.0}]}, "structure": {"cell": {"a": 4.964, "b": 5.864, "c": 10.839, "beta": 114.73}, "sites": [["Li", "2e", 0, 0.2306, 0.25], ["Yb", "2f", 0.5, 0.8161, 0.25], ["W", "4g", 0.2654, 0.32, 0.0159], ["O", "4g", 0.1552, 0.3936, 0.5976], ["O", "4g", 0.2267, 0.1262, 0.1336], ["O", "4g", 0.2821, 0.1356, 0.8876], ["O", "4g", 0.3466, 0.4071, 0.3881]], "relaxed_in": "r²SCAN", "starting_structure": "a calculated one from the Materials Project"}, "ground_state": {"method": "r²SCAN", "program": "dft", "energy_above_hull_meV_per_atom": 0}, "notes_on_the_results": {"notes": ["By their coarse meshes of k-points, the list's energies can be several meV off.", "The crystal's relaxation moved far from the starting structure.", "The magnetic order is undecided, since the lowest states are too close to rank with confidence. One of them has a net moment of 1.0 μB per formula unit, and the values are for another. Spins are parallel out to 4.96 Å, and opposed in all of the Yb–Yb pairs at 5.83 Å and in none at 5.86 Å. The spins form alternating (001) layers, 4.9 Å apart.", "This is the lowest state found from 18 collinear starts. The list's distances and energies, per Yb, are from rougher runs with fewer k-points, on the structure to which parallel spins first relaxed. With the two compared states relaxed and with the full k-points, this state lies 0.2 meV per Yb below parallel spins. The order that is lowest in the list has no final run to set against this one, so the pattern of the opposed spins is in doubt. The list leaves out further states, from −0.1 up.", "Parallel spins gain 13.9 meV per Yb by a distortion that changes the crystal's symmetry, to which an opposed order led, and the comparison allows for that. Much of that gain may come from another filling of the f orbitals, and not from the atoms' moves.", "A distortion to a lower symmetry strains the crystal by up to 0.6% and shifts atoms by up to 0.03 Å, which is averaged out in the structure that is given."]}}